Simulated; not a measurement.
{"formula": "Co3FeS4", "space_group": "P-43m", "property": "plasma frequency and Fermi velocity", "method": {"name": "r²SCAN", "program": "The DFT code and BoltzTraP2 26.3.1", "known_error": "In our tests on 28 metals, its plasma frequencies missed the measured ones by 13% in the median and were mostly too high, most of all in the magnets Fe and FeSn, at 1.7 and 2.6 times the measured."}, "notes": ["BoltzTraP2 interpolated the bands from 70 irreducible k-points. The sums over the Fermi surface are at 300 K, without spin–orbit coupling. The plasma frequency is Drude's, unscreened. All electrons are taken to have one mean free path λ, which isn't calculated. Correlations that make electrons heavier are left out.", "These are the figures of the magnetic order that is given, and can change much with that order.", "The remaining notes are on the crystal's structure and ground state.", "Without a U, r²SCAN can turn an insulating sulfide or selenide with moments into a metal, as r²SCAN did GaV₄S₈ in our tests, though most such metals had no gap in HSE06 either.", "r²SCAN can give a metal moments that are too large, or that the real one lacks, and can choose the wrong order."], "values": {"plasma_frequency_eV": 1.96, "rms_fermi_velocity_1e5_m_per_s": 2.72, "resistivity_times_mean_free_path_1e-16_ohm_m2": 36.5, "spin_polarisation_of_current_percent": -100}, "structure": {"cell": {"a": 5.256}, "sites": [["Co", "3c", 0, 0.5, 0.5], ["Fe", "1b", 0.5, 0.5, 0.5], ["S", "4e", 0.2546, 0.2546, 0.2546]], "relaxed_in": "r²SCAN", "starting_structure": "a calculated one from the Alexandria database"}, "ground_state": {"method": "r²SCAN", "program": "dft", "energy_above_hull_meV_per_atom": 77, "magnetic_order": "ferrimagnetic"}, "notes_on_the_results": {"notes": ["The mean plasma frequency is 0.00 eV for the majority spin and 1.96 eV for the minority spin, which add in squares. In these sums the two spins have 0.00 and 0.36 states per eV and atom. With one relaxation time, the current's spin polarisation is 100%, in favour of the minority spin."]}, "run_times": {"this_property": ["r²SCAN single point with band energies (8 atoms, 864 k-points, bands at 28 k-points, spin-polarised): 27 s on 4 vCPUs (AMD EPYC).", "r²SCAN single point with band energies, 2 runs (8 atoms, 864 k-points, spin-polarised): 11 s (bands at 70 k-points) and 23 s (bands at 320 k-points) on 16 vCPUs (AMD EPYC).", "BoltzTraP2, band interpolation and Boltzmann transport, 2 runs (8 atoms): 5 s (7 bands, 28 irreducible k-points) and 5 s (9 bands, 70 irreducible k-points) on 4 vCPUs (AMD EPYC).", "Together these used 12 vCPU-minutes."]}}